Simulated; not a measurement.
{"formula": "Rb2PdC2", "space_group": "P-3m1", "property": "surface energy and band edges", "of": {"face": "(1 0 -1 0)", "termination": "Rb, with PdC2 at 1.55 Å beneath it as cut"}, "method": {"name": "r²SCAN on a slab, with HSE06 for the band edges that are marked so", "program": "dft", "known_error": "In our tests on ten faces, ionisation energies were on average 0.4 eV off in HSE06 and 0.8 in r²SCAN, and up to 1.1 and 1.7 too low (MgO), and seven faces' affinities 0.3 and 0.4 eV off on average, and up to 0.9 and 1.2; the surface energy is untested."}, "notes": ["The band edges are the crystal's own, and leave out the face's states in the gap.", "The cut breaks 14.1 Rb–C (3.15 to 3.58 Å) bonds per nm², for the two new faces together.", "The slab is bare and stoichiometric. A learned potential (PET-OMat) chose its cut and starting positions, from which r²SCAN relaxed it, with its middle held. A reconstruction may have been missed.", "The remaining notes are on the crystal's structure and ground state.", "In an intermetallic compound, boride, carbide or silicide of a transition metal, the gap in r²SCAN can be too wide as well as too narrow."], "structure": {"cell": {"a": 5.386, "c": 5.267}, "sites": [["Rb", "2d", "1/3", "2/3", 0.2834], ["Pd", "1a", 0, 0, 0], ["C", "2c", 0, 0, 0.3801]], "relaxed_in": "r²SCAN", "starting_structure": "a measured one from the Crystallography Open Database", "slab": {"atoms": 25, "thickness_A": 23.3, "surface_cell": {"a": 5.27, "b": 5.39, "gamma": 90.0}}}, "values": {"surface_energy_J_per_m2": 0.24, "ionisation_energy_eV": 2.16, "electron_affinity_eV": 0.43, "ionisation_energy_hse06_eV": 2.64, "electron_affinity_hse06_eV": 0.22, "filled_surface_states_above_valence_top_eV": 0.19, "tensile_surface_stress_averaged_over_directions_N_per_m": 0.4, "outer_atoms_move_out_from_slab_middle_A": {"Rb": -0.11}}, "ground_state": {"method": "r²SCAN", "program": "dft", "energy_above_hull_meV_per_atom": 0, "magnetic_order": "none"}, "run_times": {"this_property": ["The learned potential PET-OMat, first guess at the structure, which DFT may not use (5 atoms): 8 s on 4 vCPUs (AMD EPYC).", "The learned potential PET-OMat, screening and relaxations of candidate slabs, 3 runs (at most 128 atoms): from 37 s (1 face) to 2.6 min (12 faces) on 16 vCPUs (AMD EPYC), summing to 4.3 min.", "r²SCAN relaxation in a fixed cell, 6 runs (cell with vacuum): from 8 s (15 atoms, 12 k-points, 6 steps) to 77 s (45 atoms, 10 k-points, 7 steps) on 16 vCPUs (Intel Xeon), summing to 3.5 min.", "r²SCAN single point, 7 runs: from 9 s (5 atoms, 108 k-points) to 54 s (25 atoms, 16 k-points, cell with vacuum) on 4 vCPUs (Intel Xeon), summing to 3.0 min.", "r²SCAN single point, 5 runs (cell with vacuum): from 15 s (30 atoms, 12 k-points) to 46 s (45 atoms, 12 k-points) on 16 vCPUs, summing to 2.3 min.", "r²SCAN single point with band energies, 3 runs (cell with vacuum): from 22 s (25 atoms, 16 k-points, bands at 28 k-points) to 39 s (45 atoms, 12 k-points, bands at 22 k-points) on 16 vCPUs, summing to 92 s.", "r²SCAN single point with band energies, 2 runs (5 atoms, bands at 1 k-point): 5 s (5×5×5 k-mesh) and 7 s (4×4×4 k-mesh) on 4 vCPUs (Intel Xeon).", "HSE06 single point with band energies (5 atoms, 5×5×5 k-mesh, bands at 5 k-points): 14 s on 16 vCPUs (Intel Xeon).", "HSE06 single point, 3 runs (cell with vacuum): from 19 s (15 atoms, 9 k-points) to 2.9 min (30 atoms, 8 k-points) on 16 vCPUs (Intel Xeon), summing to 4.0 min.", "Together these used 4.5 vCPU-hours.", "These runs were for 3 cuts of its faces together."]}}